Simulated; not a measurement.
{"formula": "PbO2", "space_group": "Pbcn", "property": "orbital make-up of the electronic states", "method": {"name": "r²SCAN, with Löwdin's projections of the states", "program": "our DFT code", "known_error": "In our tests on 61 crystals, our DFT code and VASP agreed within 0.05 eV on a centre and 1 point on a share nine times in ten, but another choice of orbitals often changes a share by 10 to 60% of itself, and typically moves a centre by 0.1 eV, or by 0.3 for an early metal's d and 0.7 for a metal's p."}, "notes": ["Our DFT code projects the states on free atoms' orbitals, made orthogonal by Löwdin's method, and our own script averages over energy, so counts and shares are approximate.", "A shell's centre is the mean energy of the middle 80% of its filled states, over all its element's atoms, and its marks are the means around their 10% and 90% points. Its count includes its share of the bonds, so a formally empty shell has one too.", "What a shell has below the lowest energy that is counted, as in the 2s bands of N, O and F, is left out, so its count can be short.", "Energies are from the Fermi level, and states are counted down to −12 eV, or −17 for Pb 6s. A shell may have gaps between its marks, so its centre is a mean and needn't be a level. Weight in a distant band can pull a mark far out, and the centre too.", "Densities of states are of both spins, and are converged to about 5%, except beside narrow peaks and in dips. Those at the Fermi level are averaged over about 0.1 eV, so beside a steep edge they take in its tail.", "The rest of the states lies in shells that aren't named, such as most elements' outer s, or in no orbital, as between the atoms.", "These states are calculated without spin–orbit coupling, which would split Pb 6p."], "caution": "Some of these results are doubtful; see the notes after them.", "structure": {"cell": {"a": 5.045, "b": 5.949, "c": 5.478}, "sites": [["Pb", "4c", 0, 0.1791, 0.25], ["O", "8d", 0.2324, 0.0957, 0.5722]], "relaxed_in": "r²SCAN", "starting_structure": "a measured one from the Crystallography Open Database"}, "values": {"filled_shells": {"Pb 6s": {"electrons_per_atom": 0.9, "centre_eV": -6.65, "lower_mark_eV": -8.2, "upper_mark_eV": -4.5}, "Pb 6p": {"electrons_per_atom": 0.9, "centre_eV": -2.93, "lower_mark_eV": -4.2, "upper_mark_eV": -1.5}, "O 2p": {"electrons_per_atom": 4.9, "centre_eV": -1.66, "lower_mark_eV": -5.0, "upper_mark_eV": -0.3}}, "states_at_the_fermi_level_per_eV_per_atom": 0.024, "mean_states_per_eV_per_atom_in_ranges_from_the_fermi_level": {"−1.5 to 0 eV": 1.2, "−0.3 to 0 eV": 1.37, "0 to 0.3 eV": 0.004, "0 to 1.5 eV": 0.014}, "shares_at_the_fermi_level_percent": {"O 2p": 97, "the rest": 2}, "states_at_the_fermi_level_per_eV_per_atom_of_its_element": {"Pb 6s": 0.0, "Pb 6p": 0.0, "O 2p": 0.034}}, "ground_state": {"method": "r²SCAN", "program": "our DFT code", "energy_above_hull_meV_per_atom": 0, "magnetic_order": "none"}, "notes_on_the_results": {"notes": ["Averaged over about 0.1 eV, the curve that gives the ranges' means has 0.188 at its own Fermi level, so the figures at the Fermi level depend much on how the states are smeared and sampled.", "Within 1.5 eV of the Fermi level the density of states, per eV and atom and averaged over about 0.1 eV, is highest (2.19) at −0.35 eV. It stays above half of that from −0.78 to −0.12 eV. Within 1.5 eV of the Fermi level it is lowest (0.005) at +0.20 eV.", "The remaining notes are on the crystal's structure and ground state.", "The ground state's bands, in r²SCAN, touch or overlap only slightly, and that functional can close a real gap."]}, "run_times": {"this_property": ["Our DFT code, r²SCAN single point with density of states (12 atoms, 294 k-points, 1,716-point k-mesh for the density of states): 25 s on 16 vCPUs (Intel Xeon)."]}}